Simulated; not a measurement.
{"formula": "AlAmTaO5", "space_group": "C2/c", "property": "orbital make-up of the electronic states", "method": {"name": "r²SCAN, with Löwdin's projections of the states", "program": "our DFT code", "known_error": "In our tests on 61 crystals, our DFT code and VASP agreed within 0.05 eV on a centre and 1 point on a share nine times in ten, but another choice of orbitals often changes a share by 10 to 60% of itself, and typically moves a centre by 0.1 eV, or by 0.3 for an early metal's d and 0.7 for a metal's p."}, "notes": ["Our DFT code projects the states on free atoms' orbitals, made orthogonal by Löwdin's method, and our own script averages over energy, so counts and shares are approximate.", "A shell's centre is the mean energy of the middle 80% of its filled states, over all its element's atoms, and its marks are the means around their 10% and 90% points. Its count includes its share of the bonds, so a formally empty shell has one too.", "What a shell has below the lowest energy that is counted, as in the 2s bands of N, O and F, is left out, so its count can be short.", "Energies are from the valence-band top, and states are counted down to −12 eV. A shell may have gaps between its marks, so its centre is a mean and needn't be a level. Weight in a distant band can pull a mark far out, and the centre too.", "In reality the 5f states of Am are much changed by spin–orbit coupling and by correlation, which are left out, so their figures are only a rough guide.", "The shares of the highest filled and the lowest empty state are means over any states that are degenerate with them. Those within 0.3 eV can differ, since a flatter band nearby can outweigh that state.", "The rest of the states lies in shells that aren't named, such as most elements' outer s, or in no orbital, as between the atoms. Most metals' empty p shells aren't projected on, so their neighbours' counts and shares take in part of that weight.", "The d shell of Am is wide enough to take in part of the neighbours' states, so its weight in the filled states can be too high.", "These states are calculated without spin–orbit coupling, which would split Ta 5d, and could mix or swap the make-up of the band edges.", "The remaining notes are on the crystal's structure and ground state.", "Nearly all the compounds of Am from which the hull is built are copies of like elements' compounds, so a missing competing phase is likelier than usual.", "A partly filled 5f shell has several states in r²SCAN, and a calculation can end in one that is up to 0.1 eV per atom above the lowest, with another gap and another ranking of the magnetic orders. In our tests against measurement, r²SCAN bound trivalent americium too weakly, by about 0.8 eV for each Am atom, and tetravalent by 0.4. So it can make americium divalent where it really isn't.", "The ground state's moments on americium are the spins alone, without the orbital moments that spin–orbit coupling brings. In trivalent americium, the usual kind, the orbital moment cancels the spin, so americium may really have no moment.", "r²SCAN puts the filled 5f levels of americium too high and the empty ones too low, so the real gap may be much wider than r²SCAN's, as it was by 1.5 to 2 eV in our tests of three dioxides.", "With spin–orbit coupling a gap in r²SCAN is usually too narrow, so it needn't be nearer the real one than the gap without.", "r²SCAN can choose the wrong magnetic order, or give one to a crystal that really has none."], "structure": {"cell": {"a": 6.913, "b": 9.117, "c": 7.454, "beta": 114.91}, "sites": [["Al", "4e", 0, 0.3156, 0.25], ["Am", "4e", 0, 0.6697, 0.25], ["Ta", "4a", 0, 0, 0], ["O", "4e", 0, 0.9372, 0.25], ["O", "8f", 0.0917, 0.2066, 0.1048], ["O", "8f", 0.197, 0.438, 0.4049]], "relaxed_in": "r²SCAN", "starting_structure": "a guess, made by putting other elements into another crystal's structure, with its cell estimated from like compounds, by learned potentials and a fit to DFT's volumes"}, "values": {"filled_shells": {"Al 3p": {"electrons_per_atom": 0.6, "centre_eV": -7.08, "lower_mark_eV": -8.3, "upper_mark_eV": -5.2}, "Am 6d": {"electrons_per_atom": 0.9, "centre_eV": -6.27, "lower_mark_eV": -8.4, "upper_mark_eV": -3.7}, "Am 5f": {"electrons_per_atom": 6.8, "centre_eV": -0.19, "lower_mark_eV": -0.6, "upper_mark_eV": 0.0}, "Ta 5d": {"electrons_per_atom": 2.4, "centre_eV": -7.36, "lower_mark_eV": -9.0, "upper_mark_eV": -3.8}, "O 2p": {"electrons_per_atom": 5.0, "centre_eV": -6.11, "lower_mark_eV": -8.3, "upper_mark_eV": -4.6}}, "shares_within_0.3_eV_of_the_valence_band_top_percent": {"Am 5f": 94, "Ta 5d": 2, "O 2p": 2, "Am 6d": 1, "the rest": 1}, "shares_within_0.3_eV_of_the_conduction_band_bottom_percent": {"Ta 5d": 72, "O 2p": 13, "Am 5f": 7, "Am 6d": 3, "Al 3p": 1, "the rest": 3}, "shares_of_the_highest_filled_state_percent": {"Am 5f": 92, "O 2p": 4, "Am 6d": 2, "Ta 5d": 2, "the rest": 1}, "shares_of_the_lowest_empty_state_percent": {"Ta 5d": 67, "O 2p": 12, "Am 6d": 6, "Am 5f": 5, "the rest": 10}}, "ground_state": {"method": "r²SCAN", "program": "our DFT code", "energy_above_hull_meV_per_atom": 15, "magnetic_order": "antiferromagnetic"}, "run_times": {"this_property": ["Our DFT code, r²SCAN single point with density of states (16 atoms, 180 k-points, 968-point k-mesh for the density of states, spin-polarised): 4.3 min on 16 vCPUs (Intel Xeon)."]}}